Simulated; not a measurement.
{"formula": "Ti6CN2", "space_group": "P4_2/mnm", "property": "phonon spectrum", "method": {"name": "harmonic phonons by finite displacements in r²SCAN", "program": "The DFT code for the forces and phonopy 4.13 for the interpolation, with our own scripts for the force constants and sums", "known_error": "In our tests on crystals that r²SCAN makes metals without moments, the entropy at 298 K was typically 2% from the measured one and at worst 13% too low (13 crystals), the highest optical frequency at Γ, without any longitudinal shift, typically 4% and at worst 14% (14), and the zone's boundary wasn't tested."}, "notes": ["The force constants are from frozen waves at 8 distinct wavevectors, on a superlattice that is at least 14 Å across.", "The electrons are smeared by 0.15 eV, which weakens any anomaly that comes from the Fermi surface.", "The sums over the modes are given whether or not the crystal survives to each temperature, and leave out anharmonicity, thermal expansion and the electrons' part.", "The k-points can move a metal's low modes far: in our tests a denser mesh raised one by half in one metal, and made a large imaginary one real in another.", "An instability that the Fermi surface causes between the calculated wavevectors could be missed, as could a weak one to a uniform strain.", "The Debye temperature is that of a Debye spectrum with the same mean frequency, and can lie far from the usual one, which rests on the sound waves.", "The dispersion's lines are in the reciprocal axes of the conventional cell, and run from Γ up to the wave that doubles the primitive cell. A point with * is interpolated, which is least sure for the lowest branches, and can make a real mode imaginary."], "structure": {"cell": {"a": 4.958, "c": 9.179}, "sites": [["Ti", "4f", 0.2983, 0.2983, 0], ["Ti", "8j", 0.2972, 0.2972, 0.3302], ["C", "2a", 0, 0, 0], ["N", "4e", 0, 0, 0.3344]], "relaxed_in": "r²SCAN", "starting_structure": "a calculated one from the Alexandria database"}, "values": {"has_imaginary_modes": false, "highest_frequency_cm-1": 688, "optical_frequencies_at_gamma_cm-1": [100, 164, 165, 177, 177, 178, 178, 225, 226, 226, 241, 249, 249, 250, 257, 259, 259, 263, 264, 264, 268, 272, 272, 274, 276, 280, 280, 319, 329, 340, 394, 405, 418, 522, 522, 535, 535, 553, 553, 575, 575, 583, 583, 594, 595, 610, 626, 646, 646, 646, 688], "frequencies_at_zone_boundary_cm-1": {"Z": [95, 95, 97, 97, 121, 121, 164, 164, 209, 209, 213, 213, 239, 239, 247, 247, 250, 250, 254, 254, 264, 264, 271, 271, 277, 277, 278, 278, 278, 278, 324, 324, 369, 369, 414, 414, 530, 530, 537, 537, 553, 553, 570, 570, 586, 586, 603, 603, 615, 615, 645, 645, 672, 672], "X": [143, 143, 169, 169, 176, 176, 179, 179, 203, 203, 214, 214, 227, 227, 247, 247, 254, 254, 258, 258, 264, 264, 271, 271, 280, 280, 292, 292, 297, 297, 332, 332, 335, 335, 345, 345, 517, 517, 540, 540, 555, 555, 585, 585, 590, 590, 608, 608, 616, 616, 653, 653, 668, 668], "R": [152, 152, 152, 152, 186, 186, 186, 186, 197, 197, 215, 215, 238, 238, 241, 241, 253, 253, 254, 254, 266, 266, 272, 272, 273, 273, 282, 282, 296, 296, 334, 334, 337, 337, 338, 338, 523, 523, 530, 530, 547, 547, 578, 578, 591, 591, 607, 607, 618, 618, 650, 650, 670, 670], "M": [163, 163, 178, 178, 188, 188, 193, 193, 218, 218, 227, 227, 240, 240, 242, 242, 246, 246, 253, 253, 258, 258, 258, 258, 263, 263, 266, 266, 282, 282, 360, 360, 366, 366, 373, 373, 525, 525, 542, 542, 555, 555, 577, 577, 579, 579, 602, 602, 617, 617, 643, 643, 665, 665], "A": [173, 173, 181, 181, 181, 181, 219, 219, 221, 221, 227, 227, 228, 228, 229, 229, 239, 239, 242, 242, 256, 256, 262, 262, 268, 268, 274, 274, 278, 278, 354, 354, 366, 366, 375, 375, 534, 534, 543, 543, 558, 558, 571, 571, 580, 580, 610, 610, 617, 617, 642, 642, 668, 668]}, "dispersion_cm-1": {"(ζ, 0, 0)": {"ζ = 0": [0, 0, 0, 100, 164, 165, 177, 177, 178, 178, 225, 226, 226, 241, 249, 249, 250, 257, 259, 259, 263, 264, 264, 268, 272, 272, 275, 276, 280, 280, 319, 329, 340, 394, 405, 418, 522, 522, 535, 535, 553, 553, 575, 575, 583, 583, 594, 595, 609, 626, 646, 646, 646, 688], "ζ = 1/4*": [89, 92, 117, 144, 168, 169, 179, 180, 189, 193, 214, 230, 230, 234, 241, 247, 252, 253, 255, 260, 265, 269, 270, 271, 273, 275, 280, 286, 289, 301, 308, 320, 325, 376, 388, 393, 519, 522, 537, 538, 554, 554, 580, 580, 585, 587, 598, 602, 611, 624, 649, 649, 652, 682], "ζ = 1/2": [143, 143, 169, 169, 176, 176, 179, 179, 203, 203, 214, 214, 227, 227, 247, 247, 254, 254, 258, 258, 264, 264, 271, 271, 280, 280, 292, 292, 297, 297, 332, 332, 335, 335, 345, 345, 517, 517, 540, 540, 555, 555, 585, 585, 590, 590, 608, 608, 616, 616, 653, 653, 668, 668]}, "(ζ, ζ, 0)": {"ζ = 0": [0, 0, 0, 100, 164, 165, 177, 177, 178, 178, 225, 226, 226, 241, 249, 249, 250, 257, 259, 259, 263, 264, 264, 268, 272, 272, 275, 276, 280, 280, 319, 329, 340, 394, 405, 418, 522, 522, 535, 535, 553, 553, 575, 575, 583, 583, 594, 595, 609, 626, 646, 646, 646, 688], "ζ = 1/4": [100, 123, 153, 171, 174, 174, 185, 189, 198, 202, 219, 222, 231, 236, 243, 245, 251, 254, 257, 259, 259, 262, 264, 268, 274, 275, 276, 283, 300, 307, 314, 315, 321, 373, 382, 386, 518, 526, 539, 539, 553, 556, 576, 580, 584, 588, 600, 607, 610, 622, 644, 653, 656, 677], "ζ = 1/2": [163, 163, 178, 178, 188, 188, 193, 193, 218, 218, 227, 227, 240, 240, 242, 242, 246, 246, 253, 253, 258, 258, 258, 258, 263, 263, 266, 266, 282, 282, 360, 360, 366, 366, 373, 373, 525, 525, 542, 542, 555, 555, 577, 577, 579, 579, 602, 602, 617, 617, 643, 643, 665, 665]}, "(0, 0, ζ)": {"ζ = 0": [0, 0, 0, 100, 164, 165, 177, 177, 178, 178, 225, 226, 226, 241, 249, 249, 250, 257, 259, 259, 263, 264, 264, 268, 272, 272, 275, 276, 280, 280, 319, 329, 340, 394, 405, 418, 522, 522, 535, 535, 553, 553, 575, 575, 583, 583, 594, 595, 609, 626, 646, 646, 646, 688], "ζ = 1/4*": [49, 49, 85, 106, 140, 140, 141, 189, 204, 204, 221, 227, 231, 231, 243, 250, 251, 251, 256, 256, 262, 264, 264, 271, 275, 275, 277, 279, 279, 282, 321, 327, 350, 385, 409, 417, 525, 525, 536, 536, 553, 553, 573, 573, 584, 584, 597, 602, 608, 623, 646, 646, 655, 684], "ζ = 1/2": [95, 95, 97, 97, 121, 121, 164, 164, 209, 209, 213, 213, 239, 239, 247, 247, 250, 250, 254, 254, 264, 264, 271, 271, 277, 277, 278, 278, 278, 278, 324, 324, 369, 369, 414, 414, 530, 530, 537, 537, 553, 553, 570, 570, 586, 586, 603, 603, 615, 615, 645, 645, 672, 672]}}, "density_of_states": {"bin_width_cm-1": 40, "percent_of_modes": [0, 0, 1, 4, 10, 11, 24, 6, 5, 4, 0, 0, 1, 10, 8, 7, 7, 0]}, "mean_frequency_cm-1": 362, "mean_frequency_by_element_cm-1": {"Ti": 267, "C": 583, "N": 538}, "debye_temperature_of_the_mean_frequency_K": 695, "widest_gap_cm-1": 99, "branch_groups": [{"branches": 36, "range_cm-1": [0, 418], "kinetic_energy_percent": {"Ti": 94}}, {"branches": 6, "range_cm-1": [517, 558], "kinetic_energy_percent": {"N": 60, "C": 29, "Ti": 11}}, {"branches": 8, "range_cm-1": [570, 626], "kinetic_energy_percent": {"N": 87, "Ti": 12}}, {"branches": 4, "range_cm-1": [642, 688], "kinetic_energy_percent": {"C": 88}}], "zero_point_energy_meV_per_atom": 67.4, "vibrational_free_energy_meV_per_atom": {"50 K": 67, "100 K": 67, "200 K": 60, "298 K": 46, "600 K": -34, "1000 K": -195}, "vibrational_entropy_J_per_K_mol_atoms": {"50 K": 0.4, "100 K": 2.9, "200 K": 10.4, "298 K": 17.3, "600 K": 32.3, "1000 K": 44.4}, "isochoric_heat_capacity_J_per_K_mol_atoms": {"50 K": 1.3, "100 K": 6.8, "200 K": 15.0, "298 K": 19.1, "600 K": 23.2, "1000 K": 24.3}, "isochoric_specific_heat_at_298_K_J_per_g_K": 0.525, "mean_on_site_force_constant_N_per_m": {"Ti": 230, "C": 252, "N": 249}, "rms_displacement_along_one_axis_at_298_K_Å": {"Ti": 0.058, "C": 0.063, "N": 0.061}, "rms_displacement_along_one_axis_at_0_K_Å": {"Ti": 0.039, "C": 0.052, "N": 0.05}, "rms_displacement_by_axis_at_298_K_Å": {"Ti": {"c": 0.056, "perpendicular to c": 0.06}, "C": {"c": 0.059, "perpendicular to c": 0.065}, "N": {"c": 0.058, "perpendicular to c": 0.062}}}, "ground_state": {"method": "r²SCAN", "program": "dft", "energy_above_hull_meV_per_atom": 0, "magnetic_order": "none"}, "notes_on_the_results": {"notes": ["The zone's boundary is listed only where a wave doubles the cell. The softest mode there has 89% of its kinetic energy on Ti, and moves the atoms mostly perpendicular to c."]}, "run_times": {"this_property": ["r²SCAN single point, 60 runs: from 12 s (18 atoms, 512 k-points) to 12 min (72 atoms, 128 k-points) on 16 vCPUs, summing to 2.8 h.", "phonopy, phonon spectrum and thermal properties from given force constants (18 atoms): 2 s on 4 vCPUs (Intel Xeon).", "phonopy, phonon density of states from given force constants (18 atoms): 2 s on 4 vCPUs (Intel Xeon).", "phonopy, phonon dispersion from given force constants (18 atoms): 3 s on 4 vCPUs (Intel Xeon).", "Together these used 45 vCPU-hours."]}}